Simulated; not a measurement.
{"formula": "C22H24N4O4Zn", "space_group": "P-1", "property": "point defect", "of": {"defect": "S on O's site", "site": ["O", "2i", 0.164, 0.1614, 0.0329]}, "method": {"name": "HSE06 supercell at one k-point, with the atoms held where r²SCAN+rVV10 left them after a search in PBEsol, and corrected for its size", "program": "VASP 6.6.1, with our DFT code for the band gap and the permittivities, and pydefect 0.10.1 for the correction"}, "notes": ["Charges from +2 to −2 were calculated, in a supercell of 110 atoms whose images lie 9.2 Å apart. There, at one mean-value k-point, away from Γ, VASP relaxed 15 defect structures with PBEsol, and then, with r²SCAN+rVV10, the best at each charge that the defect held. A relaxation stops, often at its first step in the second functional, once it is predicted to gain under 4 meV more in the first or 8 meV in the second, and that gain is counted. One that runs out of steps may have up to 50 meV left. The size correction (after Kumagai and Oba) uses a static permittivity of 3.2 to 5.0 by axis. Of two sites it is on the one that is lowest at a charge of 0, by 0.11 eV in PBEsol. Its other charges were started only there, and on another site its levels may differ.", "An electron that might trap itself beside it wasn't sought. Only the nearest neighbours are listed, so longer bonds may be left out.", "The remaining notes are on the crystal's structure and ground state.", "The gap in r²SCAN+rVV10 is typically 20 to 30% too narrow, by our tests."], "caution": "Some of these results are doubtful; see the notes after them.", "values": {"host_band_gap_eV": 2.87, "stable_charges": [0], "transition_levels": []}, "structure": {"cell": {"a": 6.877, "b": 8.17, "c": 9.803, "alpha": 82.42, "beta": 73.13, "gamma": 75.07}, "sites": [["N", "2i", 0.0771, 0.0431, 0.4933], ["N", "2i", 0.2708, 0.8917, 0.8213], ["H", "2i", 0.0796, 0.6785, 0.4084], ["H", "2i", 0.0772, 0.4793, 0.3533], ["H", "2i", 0.0952, 0.7566, 0.7658], ["H", "2i", 0.162, 0.4688, 0.7777], ["H", "2i", 0.1966, 0.956, 0.2887], ["H", "2i", 0.2992, 0.5689, 0.2829], ["H", "2i", 0.3273, 0.3784, 0.0942], ["H", "2i", 0.3037, 0.2391, 0.5286], ["H", "2i", 0.35, 0.5, 0.9281], ["H", "2i", 0.3652, 0.6577, 0.5417], ["H", "2i", 0.471, 0.0169, 0.862], ["H", "2i", 0.5148, 0.2943, 0.9408], ["Zn", "1a", 0, 0, 0], ["C", "2i", 0.0409, 0.696, 0.2], ["C", "2i", 0.1145, 0.3577, 0.8369], ["C", "2i", 0.1287, 0.5972, 0.3184], ["C", "2i", 0.2018, 0.2901, 0.9511], ["C", "2i", 0.2113, 0.0284, 0.37], ["C", "2i", 0.2445, 0.7916, 0.734], ["C", "2i", 0.3566, 0.3727, 0.9793], ["C", "2i", 0.3956, 0.7379, 0.6093], ["C", "2i", 0.3915, 0.1019, 0.3382], ["C", "2i", 0.4216, 0.2061, 0.4293], ["C", "2i", 0.4506, 0.9405, 0.787], ["O", "2i", 0.1168, 0.8218, 0.1417], ["O", "2i", 0.164, 0.1614, 0.0329]], "relaxed_in": "r²SCAN+rVV10", "starting_structure": "a measured one from the Crystallography Open Database"}, "ground_state": {"method": "r²SCAN+rVV10", "program": "our DFT code", "energy_above_hull_meV_per_atom": 207, "magnetic_order": "none"}, "notes_on_the_results": {"notes": ["VASP then ran HSE06 on two of the defect's structures and on the perfect cell, with the atoms held. Those are the states that were stable in r²SCAN or might become so, and the hybrid hasn't tested any other charge. The valence-band top is the perfect cell's highest level, moved by r²SCAN's step from its k-point to the true top, and the gap of 2.9 eV is HSE06's by our DFT code.", "The defect is neutral at every Fermi level, with no level found in the gap. No positive state was found to be stable in the gap (though the crossing (+1/0) lies only 0.26 eV inside the valence band). No negative state was found to be stable in the gap.", "Counting from the valence-band top, the study from r²SCAN+rVV10's energies, in the same gap, has (+1/0) at 0.21 eV.", "At a charge of 0, it has 1 C at 1.69 Å, where O had 1 C at 1.27 Å, and lies 0.4 Å off the site, and 2 H atoms have moved 0.6 to 0.7 Å away from the defect's site.", "At a charge of +1, HSE06 leaves a force of 0.7 eV/Å, net of any in the perfect cell, on an atom of a localised state that misses being stable by 0.26 eV, so that state might gain up to some tenths of an eV by relaxing.", "HSE06 often makes so wide a gap too narrow, by a few tenths of an eV or, in the widest, by over 2 eV, so levels may lie further from one edge or both than is given, and one just inside the true gap may be missed.", "The remaining notes are on the crystal's structure and ground state.", "Its volume ends 7% smaller than in the measured structure from which it began. The calculation leaves out thermal and zero-point expansion."], "on_the_method": {"known_error": "This sort of defect wasn't checked systematically, but donors' levels deeper than 0.1 eV were 0.3 eV from measured ones on average, and anion vacancies' 0.5 eV."}}, "run_times": {"this_property": ["Our DFT code, r²SCAN single point, 2 runs (55 atoms): 8 s (18 k-points) and 20 s (96 k-points) on 16 vCPUs (AMD EPYC).", "Our DFT code, r²SCAN single point with band energies, 3 runs (55 atoms): from 11 s (18 k-points, bands at 30 k-points) to 22 s (18 k-points, bands at 92 k-points) on 16 vCPUs, summing to 48 s.", "Our DFT code, HSE06 single point with band energies (55 atoms, 18 k-points, bands at 2 k-points): 3.2 min on 32 vCPUs (Intel Xeon).", "Our DFT code, r²SCAN DFPT Γ-point phonons, permittivity and Born charges with their ground state (55 atoms, 32 k-points, further k-points of its own for the field's response): 3.3 min on 16 vCPUs (Intel Xeon).", "pydefect, finite-size charge corrections, 14 runs: 2 to 3 s each on 4 vCPUs (AMD EPYC), summing to 34 s.", "Its runs, timed or not, include those on the perfect crystal, and the semilocal search for the defect's structures."]}}